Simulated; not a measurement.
{"formula": "Rb2Ni3RhF12", "space_group": "R-3m", "property": "orbital make-up of the electronic states", "method": {"name": "r²SCAN+U (U = 2.4 eV on Ni), with Löwdin's projections of the states", "program": "our DFT code", "known_error": "In our tests on eleven compounds of Cr to Ni, VASP's U, which acts on other orbitals than our DFT code's, gave the d states 1 to 9 points more of the valence edge, in one made the lowest empty state another band's, and moved the d states' centre up by up to 0.4 eV and the anion's p down by up to 0.6 in the five where those were compared, while another choice of orbitals often changes a share by 10 to 60% of itself."}, "notes": ["Our DFT code projects the states on free atoms' orbitals, made orthogonal by Löwdin's method, and our own script averages over energy, so counts and shares are approximate.", "A shell's centre is the mean energy of the middle 80% of its filled states, over all its element's atoms, and its marks are the means around their 10% and 90% points. Its count includes its share of the bonds, so a formally empty shell has one too.", "What a shell has below the lowest energy that is counted, as in the 2s bands of N, O and F, is left out, so its count can be short.", "Energies are from the Fermi level, and states are counted down to −12 eV, or −17 for Rb 4p. A shell may have gaps between its marks, so its centre is a mean and needn't be a level. Weight in a distant band can pull a mark far out, and the centre too.", "The U lowers the filled states of the shell that it acts on and raises the empty ones, so these figures depend on its size.", "Densities of states are of both spins, and are converged to about 5%, except beside narrow peaks and in dips. Those at the Fermi level are averaged over about 0.1 eV, so beside a steep edge they take in its tail.", "The empty d shell of Rb isn't projected on, though those of Ca, Sr and Ba are. So the other atoms' figures take in part of that weight, and can read up to about a fifth higher than they would beside one of those three.", "The rest of the states lies in shells that aren't named, such as most elements' outer s, or in no orbital, as between the atoms. Most metals' empty p shells aren't projected on, so their neighbours' counts and shares take in part of that weight.", "These states are calculated without spin–orbit coupling, which would split Rb 4p.", "The remaining notes are on the crystal's structure and ground state.", "r²SCAN+U can choose the wrong magnetic order, or give one to a crystal that really has none."], "caution": "The crystal's structure or ground state is in some doubt; see the notes after the results.", "structure": {"cell": {"a": 7.167, "c": 18.069}, "sites": [["Rb", "6c", 0, 0, 0.3883], ["Ni", "9d", 0.5, 0, 0.5], ["Rh", "3a", 0, 0, 0], ["F", "18h", 0.1335, 0.8665, 0.9433], ["F", "18h", 0.1319, 0.8681, 0.1886]], "relaxed_in": "r²SCAN+U (U = 2.4 eV on Ni)", "starting_structure": "a calculated one from the Alexandria database"}, "values": {"filled_shells": {"Rb 4p": {"electrons_per_atom": 6.0, "centre_eV": -9.09, "lower_mark_eV": -9.2, "upper_mark_eV": -9.0}, "Ni 3d": {"electrons_per_atom": 8.1, "centre_eV": -2.45, "lower_mark_eV": -5.4, "upper_mark_eV": -0.9}, "Rh 4d": {"electrons_per_atom": 6.8, "centre_eV": -2.47, "lower_mark_eV": -6.5, "upper_mark_eV": -0.1}, "F 2p": {"electrons_per_atom": 5.7, "centre_eV": -3.83, "lower_mark_eV": -5.9, "upper_mark_eV": -1.6}}, "states_at_the_fermi_level_per_eV_per_atom": 0.45, "mean_states_per_eV_per_atom_in_ranges_from_the_fermi_level": {"−1.5 to 0 eV": 0.73, "−0.3 to 0 eV": 0.51, "0 to 0.3 eV": 0.17, "0 to 1.5 eV": 0.04}, "shares_at_the_fermi_level_percent": {"Rh 4d": 56, "F 2p": 34, "Ni 3d": 9, "the rest": 2}, "states_at_the_fermi_level_per_eV_per_atom_of_its_element": {"Ni 3d": 0.24, "Rh 4d": 4.54, "F 2p": 0.23}}, "ground_state": {"method": "r²SCAN+U", "program": "our DFT code", "energy_above_hull_meV_per_atom": 51, "magnetic_order": "ferromagnetic"}, "notes_on_the_results": {"notes": ["Within 1.5 eV of the Fermi level the density of states, per eV and atom and averaged over about 0.1 eV, is highest (1.34) at −1.40 eV. It stays above half of that from −1.63 to −1.02 eV, which reaches beyond those 1.5 eV. Within 1.5 eV of the Fermi level it is lowest (0.000) at the upper end of that range.", "The remaining notes are on the crystal's structure and ground state.", "The electrons with a U may settle in several states, and this is the lowest that a search found in this cell.", "The ground state's Fermi level lies about 0.4 eV below a gap of about 2.1 eV, with 1 hole between them for every 18 atoms.", "The crystal comes out as a metal with its U, which suits insulators: a U favours moments, and an order of charges or orbitals that would open a gap can be missed."]}, "run_times": {"this_property": ["Our DFT code, r²SCAN+U single point with density of states (18 atoms, 6×6×6 k-mesh, 11×11×11 k-mesh for the density of states, spin-polarised): 1.7 min on 16 vCPUs (Intel Xeon)."]}}